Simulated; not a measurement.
{"formula": "C16H14N2O3", "space_group": "P-1", "property": "electric field gradients and quadrupole couplings", "method": {"name": "r²SCAN+rVV10", "program": "dft", "known_error": "In our tests on 74 crystals, 83 quadrupole couplings of various elements lay typically 10% from the measured ones, and within 25% four times in five, though small ones can be far off."}, "notes": ["The gradients are for atoms at rest. Vzz is the tensor's principal value of largest size. A coupling is the size of eQVzz/h, for the isotope's tabulated quadrupole moment Q (Stone, IAEA, INDC(NDS)-0833, 2021). A site's number counts its element's sites in the structure's order.", "Our tests had no ²H, and no ¹⁴N in a molecule. Where water or a CH₃, NH₃ or NH₄ group turns, a measured coupling is an average, and can be far smaller.", "The remaining notes are on the crystal's structure and ground state.", "In a crystal of molecules, the gap in r²SCAN+rVV10 was typically 35 to 45% narrower than by G₀W₀ in our tests."], "caution": "Some of these results are doubtful; see the notes after them.", "structure": {"cell": {"a": 9.243, "b": 9.129, "c": 10.758, "alpha": 71.42, "beta": 71.87, "gamma": 54.69}, "sites": [["C", "2i", 0.0472, 0.1826, 0.4244], ["C", "2i", 0.0637, 0.0186, 0.2309], ["C", "2i", 0.0984, 0.8509, 0.7085], ["C", "2i", 0.1069, 0.7724, 0.6115], ["C", "2i", 0.1783, 0.5695, 0.1414], ["C", "2i", 0.2112, 0.0522, 0.3627], ["C", "2i", 0.219, -0.0298, 0.2693], ["C", "2i", 0.2826, 0.5814, 0.0054], ["C", "2i", 0.2811, 0.2492, 0.675], ["C", "2i", 0.2935, 0.0858, 0.6875], ["C", "2i", 0.2879, 0.2938, 0.7844], ["C", "2i", 0.3135, 0.9669, 0.809], ["C", "2i", 0.3098, 0.174, 0.9056], ["C", "2i", 0.3242, 1.0104, 0.9174], ["C", "2i", 0.3351, 0.7856, 0.8245], ["C", "2i", 0.3913, 0.6492, 0.6365], ["H", "2i", 0.0394, 0.2453, 0.4985], ["H", "2i", 0.0698, -0.0422, 0.1564], ["H", "2i", 0.0395, 0.6842, 0.1459], ["H", "2i", 0.184, 0.4408, 0.1708], ["H", "2i", 0.2393, 0.5755, 0.2108], ["H", "2i", 0.3359, 0.0122, 0.3876], ["H", "2i", 0.3489, 0.8665, 0.226], ["H", "2i", 0.2672, 0.3404, 0.5797], ["H", "2i", 0.2883, 0.0502, 0.6027], ["H", "2i", 0.3392, 0.5792, 0.4932], ["H", "2i", 0.2775, 0.4207, 0.7762], ["H", "2i", 0.3176, 0.2077, 0.9902], ["H", "2i", 0.3447, 0.915, 1.0105], ["H", "2i", 0.4761, 0.6752, 0.8217], ["O", "2i", 0.2355, 0.7563, 0.9523], ["O", "2i", 0.3966, 0.4553, 0.9479], ["O", "2i", 0.443, 0.4429, 0.3748], ["N", "2i", 0.2753, 0.7725, 0.7225], ["N", "2i", 0.2866, 0.6525, 0.5687]], "relaxed_in": "r²SCAN+rVV10", "starting_structure": "a measured one from the Crystallography Open Database"}, "values": {"sites": {"C1": {"Vzz_1e21_V_per_m2": 1.97, "asymmetry": 0.33}, "C2": {"Vzz_1e21_V_per_m2": 2.18, "asymmetry": 0.35}, "C3": {"Vzz_1e21_V_per_m2": -2.63, "asymmetry": 0.38}, "C4": {"Vzz_1e21_V_per_m2": -2.54, "asymmetry": 0.11}, "C5": {"Vzz_1e21_V_per_m2": 1.16, "asymmetry": 0.21}, "C6": {"Vzz_1e21_V_per_m2": 2.47, "asymmetry": 0.12}, "C7": {"Vzz_1e21_V_per_m2": 2.54, "asymmetry": 0.07}, "C8": {"Vzz_1e21_V_per_m2": -3.98, "asymmetry": 0.87}, "C9": {"Vzz_1e21_V_per_m2": 2.99, "asymmetry": 0.1}, "C10": {"Vzz_1e21_V_per_m2": 2.75, "asymmetry": 0.15}, "C11": {"Vzz_1e21_V_per_m2": 3.15, "asymmetry": 0.06}, "C12": {"Vzz_1e21_V_per_m2": 2.29, "asymmetry": 0.78}, "C13": {"Vzz_1e21_V_per_m2": 3.22, "asymmetry": 0.05}, "C14": {"Vzz_1e21_V_per_m2": 3.09, "asymmetry": 0.13}, "C15": {"Vzz_1e21_V_per_m2": -4.12, "asymmetry": 0.89}, "C16": {"Vzz_1e21_V_per_m2": 1.71, "asymmetry": 0.85}, "H1": {"Vzz_1e21_V_per_m2": 2.91, "asymmetry": 0.08, "isotope": "2H", "quadrupole_coupling_size_MHz": 0.201, "highest_NQR_line_MHz": 0.155}, "H2": {"Vzz_1e21_V_per_m2": 2.88, "asymmetry": 0.07, "isotope": "2H", "quadrupole_coupling_size_MHz": 0.199, "highest_NQR_line_MHz": 0.153}, "H3": {"Vzz_1e21_V_per_m2": 2.8, "asymmetry": 0.04, "isotope": "2H", "quadrupole_coupling_size_MHz": 0.193, "highest_NQR_line_MHz": 0.147}, "H4": {"Vzz_1e21_V_per_m2": 2.81, "asymmetry": 0.03, "isotope": "2H", "quadrupole_coupling_size_MHz": 0.194, "highest_NQR_line_MHz": 0.147}, "H5": {"Vzz_1e21_V_per_m2": 2.66, "asymmetry": 0.03, "isotope": "2H", "quadrupole_coupling_size_MHz": 0.184, "highest_NQR_line_MHz": 0.139}, "H6": {"Vzz_1e21_V_per_m2": 2.89, "asymmetry": 0.07, "isotope": "2H", "quadrupole_coupling_size_MHz": 0.2, "highest_NQR_line_MHz": 0.153}, "H7": {"Vzz_1e21_V_per_m2": 2.88, "asymmetry": 0.07, "isotope": "2H", "quadrupole_coupling_size_MHz": 0.199, "highest_NQR_line_MHz": 0.153}, "H8": {"Vzz_1e21_V_per_m2": 2.85, "asymmetry": 0.07, "isotope": "2H", "quadrupole_coupling_size_MHz": 0.197, "highest_NQR_line_MHz": 0.151}, "H9": {"Vzz_1e21_V_per_m2": 2.9, "asymmetry": 0.07, "isotope": "2H", "quadrupole_coupling_size_MHz": 0.2, "highest_NQR_line_MHz": 0.153}, "H10": {"Vzz_1e21_V_per_m2": 2.55, "asymmetry": 0.23, "isotope": "2H", "quadrupole_coupling_size_MHz": 0.176, "highest_NQR_line_MHz": 0.142}, "H11": {"Vzz_1e21_V_per_m2": 2.94, "asymmetry": 0.05, "isotope": "2H", "quadrupole_coupling_size_MHz": 0.203, "highest_NQR_line_MHz": 0.155}, "H12": {"Vzz_1e21_V_per_m2": 2.87, "asymmetry": 0.05, "isotope": "2H", "quadrupole_coupling_size_MHz": 0.198, "highest_NQR_line_MHz": 0.151}, "H13": {"Vzz_1e21_V_per_m2": 2.9, "asymmetry": 0.06, "isotope": "2H", "quadrupole_coupling_size_MHz": 0.201, "highest_NQR_line_MHz": 0.153}, "H14": {"Vzz_1e21_V_per_m2": 2.6, "asymmetry": 0.05, "isotope": "2H", "quadrupole_coupling_size_MHz": 0.18, "highest_NQR_line_MHz": 0.137}, "O1": {"Vzz_1e21_V_per_m2": 16.0, "asymmetry": 0.41, "isotope": "17O", "quadrupole_coupling_size_MHz": 9.9, "highest_NQR_line_MHz": 2.88}, "O2": {"Vzz_1e21_V_per_m2": -15.0, "asymmetry": 0.04, "isotope": "17O", "quadrupole_coupling_size_MHz": 9.27, "highest_NQR_line_MHz": 2.78}, "O3": {"Vzz_1e21_V_per_m2": 11.2, "asymmetry": 0.98, "isotope": "17O", "quadrupole_coupling_size_MHz": 6.94, "highest_NQR_line_MHz": 1.84}, "N1": {"Vzz_1e21_V_per_m2": -8.58, "asymmetry": 0.08, "Vzz_axis": "at 87° to its shortest bond (to C)", "isotope": "14N", "quadrupole_coupling_size_MHz": 4.24, "highest_NQR_line_MHz": 3.26}, "N2": {"Vzz_1e21_V_per_m2": -6.77, "asymmetry": 0.44, "Vzz_axis": "at 89° to the line to its nearest atom, an H", "isotope": "14N", "quadrupole_coupling_size_MHz": 3.34, "highest_NQR_line_MHz": 2.87}}}, "ground_state": {"method": "r²SCAN+rVV10", "program": "dft", "energy_above_hull_meV_per_atom": 178, "magnetic_order": "none"}, "notes_on_the_results": {"notes": ["By Löwdin's projections, N1's p orbital along the axis of Vzz holds 1.58 electrons, and the two across it 1.18 each on average; N2's p orbital along the axis of Vzz holds 1.58 electrons, and the two across it 1.25 each on average. These counts move charge from anions to cations, so they compare only between sites with like neighbours, and to about 0.03 electron. In our tests such counts followed large changes of a gradient, but not always those of about 10%.", "Where the asymmetry is near 1, Vzz's sign and axis say little.", "The remaining notes are on the crystal's structure and ground state.", "The crystal's relaxation moved far from the starting structure.", "Its volume ends 7% smaller than in the measured structure from which it began. The calculation leaves out thermal and zero-point expansion."]}, "run_times": {"this_property": ["r²SCAN+rVV10 single point with electric field gradients (70 atoms, 60 k-points): 47 s on 16 vCPUs (Intel Xeon).", "r²SCAN+rVV10 single point (70 atoms, 60 k-points): 76 s on 16 vCPUs (Intel Xeon).", "Together these used 33 vCPU-minutes."]}}